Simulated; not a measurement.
{"formula": "NaFeP2O8", "space_group": "P-1", "property": "refractive index and optical absorption", "method": {"name": "r²SCAN+U by independent particles, moved to HSE06's gap, without excitons, local fields, phonons or spin–orbit coupling", "program": "dft", "known_error": "We have no test on magnets, and in our tests on 54 other crystals with direct gaps over 1.2 eV, it missed the refractive index measured below the gap by 3% on average."}, "notes": ["In a magnet one shift for all transitions is crude, and those within an ion's own shell, which colour many such crystals, are missing.", "Local fields, which are strong in an O–O pair, would lower the index most along its bond, and can halve the birefringence.", "The onsets share the error of HSE06's gap. In our tests on 44 magnetic insulators of 3d metals, HSE06 missed the measured gap, mostly an edge of absorption, by 0.7 eV on average, and was usually too wide.", "The remaining notes are on the crystal's structure and ground state.", "In our tests on oxides, the gap in r²SCAN with a U missed measured ones by 0.5 eV on average, and was about as often too wide as too narrow.", "r²SCAN+U can choose the wrong magnetic order, or give one to a crystal that really has none."], "caution": "The crystal's structure or ground state is in some doubt; see the notes after the results.", "structure": {"cell": {"a": 4.955, "b": 5.173, "c": 6.457, "alpha": 90.28, "beta": 97.99, "gamma": 117.9}, "sites": [["Na", "1a", 0, 0, 0], ["Fe", "1b", 0, 0, 0.5], ["P", "2i", 0.3086, 0.6244, 0.2665], ["O", "2i", 0.1671, 0.7599, 0.3911], ["O", "2i", 0.1679, 0.6074, 0.0148], ["O", "2i", 0.23, 0.3115, 0.3114], ["O", "2i", 0.3527, 0.1801, 0.7457]], "relaxed_in": "r²SCAN+U (U = 2.5 eV on Fe)", "starting_structure": "a guess, made by putting other elements into a known structure and scaling its cell"}, "values": {"refractive_index_at_long_wavelengths": 1.7, "electronic_permittivity": 2.91, "refractive_index_at_589_nm": 1.74, "refractive_index_at_589_nm_by_polarisation": {"at 20° from c": 1.68, "at 21° from b": 1.73, "at 39° from a": 1.81}, "birefringence_at_long_wavelengths": 0.124, "birefringence_at_589_nm": 0.136, "abbe_number": 26, "onset_of_direct_absorption_at_1_per_μm_eV": 4.09, "onset_above_band_gap_eV": 0.1, "onset_of_direct_absorption_at_10_per_μm_eV": 4.21, "direct_absorption_at_589_nm_per_μm": 0, "efficiency_of_an_ideal_solar_cell_0.5_μm_thick_by_direct_absorption_percent": 0.0}, "ground_state": {"method": "r²SCAN+U", "program": "dft", "energy_above_hull_meV_per_atom": 106, "magnetic_order": "antiferromagnetic"}, "notes_on_the_results": {"notes": ["Every transition is moved up by 1.22 eV, which makes the least direct gap 3.99 eV, as in HSE06. That is also its band gap.", "The transition across r²SCAN+U's least direct gap is forbidden or nearly so: its Kane energy 2|p|²/m is under 0.01 eV. No transition at that point up to 3.0 eV higher has a mean Kane energy of 1 eV.", "Some polarisation reaches 1 per μm at 4.06 eV, and at 4.20 eV all of them do, a spread of 0.14 eV. The first polarisation lies at 31° from a and the last at 37° from c, 86° apart.", "Up to 11 eV, the mean ε₂, smoothed by 0.1 eV, has peaks of 2.1 at 4.4 eV, 1.4 at 5.4 eV, 1.5 at 7.1 eV and 1.6 at 9.6 eV.", "The remaining notes are on the crystal's structure and ground state.", "The crystal's relaxation began in space group P-3 with 12 atoms in the primitive cell, and didn't keep that symmetry.", "The pattern of the opposed spins is in doubt, since the order that was lowest in rougher runs seems to lack a change of structure by which the ground state gained."]}, "run_times": {"this_property": ["HSE06 single point with band energies (24 atoms, 30 k-points, bands at 7 k-points, spin-polarised): 71 s on 16 vCPUs (Intel Xeon).", "r²SCAN+U single point with independent-particle optics (24 atoms, 140 k-points, 70-point k-mesh for the optics, 159 bands, k·p interpolation between the k-points, spin-polarised): 2.4 min on 16 vCPUs (Intel Xeon).", "r²SCAN+U single point with independent-particle optics (24 atoms, 140 k-points, 1 k-point for the optics, 46 empty bands, spin-polarised): 52 s on 16 vCPUs (Intel Xeon).", "Together these used 71 vCPU-minutes."]}}